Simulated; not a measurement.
{"formula": "InHfTaO6", "space_group": "P-31c", "property": "electric field gradients and quadrupole couplings", "method": {"name": "r²SCAN", "program": "dft", "known_error": "In our tests on 74 crystals, 83 quadrupole couplings of various elements lay typically 10% from the measured ones, and within 25% four times in five, though small ones can be far off."}, "notes": ["The gradients are for atoms at rest. Vzz is the tensor's principal value of largest size. A coupling is the size of eQVzz/h, for the isotope's tabulated quadrupole moment Q (Stone, IAEA, INDC(NDS)-0833, 2021).", "Spin–orbit coupling is left out, which can move the gradients at and beside In, Hf and Ta. In our tests it moved some heavy elements' by next to nothing, and Bi's in Bi₂Se₃ by over half.", "The remaining notes are on the crystal's structure and ground state.", "In a wide-gap oxide of Ti, V, Nb, Ta, Mo or W, the gap in r²SCAN is typically 0 to 15% below the measured edge of absorption, by our tests."], "structure": {"cell": {"a": 5.307, "c": 9.105}, "sites": [["In", "2b", 0, 0, 0], ["Hf", "2c", "1/3", "2/3", 0.25], ["Ta", "2d", "2/3", "1/3", 0.25], ["O", "12i", 0.013, 0.3541, 0.6331]], "relaxed_in": "r²SCAN", "starting_structure": "a calculated one from the Alexandria database"}, "values": {"sites": {"In": {"Vzz_1e21_V_per_m2": 1.44, "asymmetry": 0.0, "Vzz_axis": "along c", "isotope": "115In", "quadrupole_coupling_size_MHz": 26.9, "highest_NQR_line_MHz": 4.48}, "Hf": {"Vzz_1e21_V_per_m2": 17.4, "asymmetry": 0.0, "isotope": "177Hf", "quadrupole_coupling_size_MHz": 1418, "highest_NQR_line_MHz": 304}, "Ta": {"Vzz_1e21_V_per_m2": 13.7, "asymmetry": 0.0, "isotope": "181Ta", "quadrupole_coupling_size_MHz": 1049, "highest_NQR_line_MHz": 225}, "O": {"Vzz_1e21_V_per_m2": 4.84, "asymmetry": 0.41, "isotope": "17O", "quadrupole_coupling_size_MHz": 3.0, "highest_NQR_line_MHz": 0.872}}}, "ground_state": {"method": "r²SCAN", "program": "dft", "energy_above_hull_meV_per_atom": 98, "magnetic_order": "none"}, "notes_on_the_results": {"notes": ["By Löwdin's projections, In's p orbital along the axis of Vzz holds 0.37 electrons, and the two across it 0.39 each on average. These counts move charge from anions to cations, so they compare only between sites with like neighbours, and to about 0.03 electron. In our tests an imbalance of under 0.2 electron followed the gradient poorly."]}, "run_times": {"this_property": ["r²SCAN single point with electric field gradients (18 atoms, 196 k-points): 15 s on 4 vCPUs (AMD EPYC).", "r²SCAN single point (18 atoms, 196 k-points): 16 s on 4 vCPUs (AMD EPYC).", "Together these used 2.1 vCPU-minutes."]}}